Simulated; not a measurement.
{"formula": "NiInGa2", "space_group": "Cmcm", "property": "relaxed structure and formation energy", "method": {"name": "r²SCAN", "program": "dft", "known_error": "On alloys and other crystals with few anions or none in our tests, it missed measured formation enthalpies by 0.05 eV per atom and volumes by 1.5% on average. Its competing phases and elements may have used any of our builds. Put on one zero, their energies agreed within 0.13 meV per atom in nine of ten, but about one magnetic run in fifty ended in another state."}, "notes": ["A learned potential took the relaxation's first steps, and DFT finished it. No distortion of lower symmetry was looked for, except any that an order of spins or orbitals brings, so the crystal may be unstable against one.", "The hull is built from a list of measured and predicted phases of these elements, in the same method. Most of those were relaxed by a learned potential and then loosely by DFT, which in a few left the potential's cell as it was.", "In our tests the cohesive energies of 22 transition metals missed by 0.4 eV per atom on average, and a compound carries its elements' errors in proportion.", "The states at the Fermi level are averaged over about 0.1 eV.", "Our list of phases has no other structure of this formula, so none was compared."], "values": {"formation_energy_eV_per_atom": -0.173, "energy_above_hull_meV_per_atom": 102, "cohesive_energy_eV_per_atom": 3.36, "band_gap_eV": 0.0, "states_at_fermi_level_per_eV_per_atom": 0.27, "unenhanced_sommerfeld_coefficient_mJ_per_K2_per_mol_of_atoms": 0.63, "density_g_per_cm3": 7.99, "volume_Å3_per_atom": 16.27, "magnetic_order": "none", "dimensions_of_bonding": 3, "is_polar": false, "nearest_neighbours_Å": {"Ni–Ga": 2.53, "Ni–In": 2.55}, "neighbours": {"Ni": "6 Ga (4 at 2.53 and 2 at 2.56 Å) and 3 In (1 at 2.55 and 2 at 2.71 Å)", "In": "3 Ni (1 at 2.55 and 2 at 2.71 Å) and 10 Ga (6 at 3.05 and 4 at 3.09 Å)", "Ga": "3 Ni (2 at 2.53 and 1 at 2.56 Å), 4 Ga (2 at 2.72, 1 at 2.76 and 1 at 3.14 Å) and 5 In (3 at 3.05 and 2 at 3.09 Å)"}, "shortest_distances_of_other_pairs_Å": {"Ni–Ni": 3.75, "In–In": 3.75}, "lowest_mixture_of_other_formulas": [{"formula": "Ni3Ga7", "space_group": "R-3m", "share_of_atoms": 0.5, "formation_energy_eV_per_atom": -0.337, "structure_is_from": "our own calculations"}, {"formula": "Ni2Ga3", "space_group": "P-3m1", "share_of_atoms": 0.25, "formation_energy_eV_per_atom": -0.426, "structure_is_from": "the Materials Project"}, {"formula": "In", "share_of_atoms": 0.25}], "energy_above_that_mixture_meV_per_atom": 102}, "structure": {"cell": {"a": 3.754, "b": 9.016, "c": 7.69}, "sites": [["Ni", "4c", 0, 0.2213, 0.25], ["In", "4c", 0, 0.9384, 0.25], ["Ga", "8f", 0, 0.3518, 0.5461]], "relaxed_in": "r²SCAN", "before_relaxation": {"source": "a calculated one from the Alexandria database", "space_group": "Cmcm", "cell": {"a": 3.817, "b": 9.188, "c": 7.745}, "sites": [["Ni", "4c", 0, 0.2232, 0.25], ["In", "4c", 0, 0.9399, 0.25], ["Ga", "8f", 0, 0.3521, 0.5473]]}}, "notes_on_the_results": {"notes": ["The formation energy is relative to ferromagnetic fcc Ni, tetragonal In and α-Ga.", "No lower state came from starting with parallel spins."]}, "run_times": {"relaxation_and_ground_state": ["The learned potential PET-OMat, first guess at the structure, which DFT may not use (8 atoms): 9 s on 4 vCPUs (Intel Xeon).", "r²SCAN single point, 5 runs (8 atoms): from 10 s (80 k-points, spin-polarised) to 22 s (800 k-points) on 4 vCPUs (AMD EPYC), summing to 69 s.", "r²SCAN relaxation, 2 runs (8 atoms): 6 s (288 k-points, 7 steps) and 14 s (800 k-points, 5 steps) on 16 vCPUs (AMD EPYC).", "r²SCAN single point with band energies (8 atoms, 384 k-points, bands at 292 k-points): 13 s on 16 vCPUs (AMD EPYC).", "Together these used 14 vCPU-minutes."]}}